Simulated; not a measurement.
{"formula": "NpOI", "space_group": "P4/nmm", "property": "a calculation that gave no result", "of": {"calculation": "the dielectric response"}, "method": {"name": "the dielectric response, for the crystal as relaxed in r²SCAN+rVV10", "program": "dft"}, "notes": ["Perturbation theory here doesn't take r²SCAN+rVV10 with spin. So this calculation moves atoms for the vibrations and the Born charges, and takes the electronic permittivity from HSE06, or failing that from PBEsol. It also repeats the whole in PBEsol, for comparison.", "The remaining notes are on the crystal's structure and ground state.", "A partly filled 5f shell has several states in r²SCAN, and a calculation can end in one that is up to 0.1 eV per atom above the lowest, with another gap and another ranking of the magnetic orders.", "The ground state's moments on neptunium are the spins alone, without the orbital moments that spin–orbit coupling brings. The real moments on neptunium, and their order, may be quite different, or they may vanish.", "r²SCAN puts the filled 5f levels of neptunium too high and the empty ones too low, so the real gap may be much wider than r²SCAN's, as it was by 1.5 to 2 eV in our tests of three dioxides.", "With spin–orbit coupling a gap in r²SCAN+rVV10 is usually too narrow, so it needn't be nearer the real one than the gap without.", "r²SCAN+rVV10 can choose the wrong magnetic order, or give one to a crystal that really has none."], "caution": "The crystal's structure or ground state is in some doubt; see the notes after the results.", "structure": {"origin_choice": 2, "cell": {"a": 4.08, "c": 8.918}, "sites": [["Np", "2c", 0.25, 0.25, 0.127], ["O", "2a", 0.75, 0.25, 0], ["I", "2c", 0.25, 0.25, 0.6717]], "relaxed_in": "r²SCAN+rVV10", "starting_structure": "a measured one from the Crystallography Open Database"}, "ground_state": {"method": "r²SCAN+rVV10", "program": "dft", "energy_above_hull_meV_per_atom": 0, "magnetic_order": "antiferromagnetic", "kind_of_order_is_decided_in_this_method": false}, "notes_on_the_results": {"notes": ["The electrons, or their response, did not reach self-consistency.", "The remaining notes are on the crystal's structure and ground state.", "The magnetic order is undecided, since the states that were compared may fill their orbitals differently.", "In rougher runs, whose k-points may differ, another magnetic order lies only 1.7 meV per Np above the one that is given, and has a gap in r²SCAN+rVV10 that is about 0.3 eV narrower. Relaxing the crystal in its magnetic order failed or led to another order, so its structure is not its own minimum.", "An earlier run with moments ended about 11 meV per atom below the ground state that is given, in a state of the electrons that the final runs didn't find again. So the crystal's energy is probably too high by about that, and the differences between its magnetic orders are in doubt."]}, "run_times": {"this_calculation": ["r²SCAN+rVV10 finite-difference Γ-point phonons with their ground state, with its SCF unconverged, 2 runs (12 atoms, 72 k-points, spin-polarised): 6.7 to 15 min each on 16 vCPUs (AMD EPYC)."]}}